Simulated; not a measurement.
{"formula": "Ba2Pt5B4", "space_group": "C2/m", "property": "relaxed structure and formation energy", "method": {"name": "r²SCAN", "program": "our DFT code", "known_error": "On alloys and other crystals with few anions or none in our tests, it missed measured formation enthalpies by 0.05 eV per atom and volumes by 1.5% on average. Its competing phases and elements may have used any of our builds. Put on one zero, their energies agreed within 0.13 meV per atom in nine of ten, but about one magnetic run in fifty ended in another state."}, "notes": ["A learned potential took the relaxation's first steps, and DFT finished it. No distortion of lower symmetry was looked for, except any that an order of spins or orbitals brings, so the crystal may be unstable against one.", "The values with spin–orbit coupling rest on a further run, with no atom moved. All the others leave it out. In our tests on six compounds, our DFT code and VASP differed by 0.01 eV per atom on average in the coupling's effect on the formation energy.", "The hull is built from a list of measured and predicted phases of these elements, in the same method. Most of those were relaxed by a learned potential and then loosely by DFT, which in a few left the potential's cell as it was.", "In our tests the cohesive energies of 22 transition metals missed by 0.4 eV per atom on average, and a compound carries its elements' errors in proportion.", "The states at the Fermi level are averaged over about 0.1 eV.", "A label such as Pt1 counts that element's sites, in the structure's order.", "The formation energy is relative to bcc Ba, fcc Pt and α-rhombohedral B.", "Our list of phases has no other structure of this formula, so none was compared."], "structure": {"cell": {"a": 10.294, "b": 5.562, "c": 7.495, "beta": 123.87}, "sites": [["Ba", "4i", 0.2828, 0, 0.878], ["Pt", "2a", 0, 0, 0], ["Pt", "8j", 0.0769, 0.243, 0.376], ["B", "4i", 0.22, 0, 0.3262], ["B", "4i", 0.4032, 0, 0.3833]], "relaxed_in": "r²SCAN", "before_relaxation": {"source": "a calculated one from the Alexandria database", "space_group": "C2/m", "cell": {"a": 10.372, "b": 5.622, "c": 7.571, "beta": 124.23}, "sites": [["Ba", "4i", 0.2824, 0, 0.8767], ["Pt", "2a", 0, 0, 0], ["Pt", "8j", 0.0771, 0.2436, 0.3758], ["B", "4i", 0.2201, 0, 0.3276], ["B", "4i", 0.4033, 0, 0.385]]}}, "values": {"formation_energy_eV_per_atom": -0.6, "energy_above_hull_meV_per_atom": 45, "cohesive_energy_eV_per_atom": 5.8, "band_gap_eV": 0.0, "states_at_fermi_level_per_eV_per_atom": 0.2, "unenhanced_sommerfeld_coefficient_mJ_per_K2_per_mol_of_atoms": 0.48, "density_g_per_cm3": 12.06, "volume_Å3_per_atom": 16.2, "magnetic_order": "none", "formation_energy_with_spin_orbit_eV_per_atom": -0.572, "band_gap_with_spin_orbit_eV": 0.0, "states_at_fermi_level_with_spin_orbit_per_eV_per_atom": 0.2, "dimensions_of_bonding": 3, "is_polar": false, "nearest_neighbours_Å": {"B–B": 1.69, "Pt–B": 2.18, "Ba–B": 3.17}, "neighbours": {"Ba": "5 B (2 at 3.17, 1 at 3.26 and 2 at 3.33 Å), 11 Pt at 3.29 to 3.54 Å and 3 Ba (2 at 3.59 and 1 at 3.77 Å) [2 more B at 3.76 to 3.81 Å]", "Pt1": "2 B at 2.22 Å (180° apart), 4 Pt at 2.81 Å and 6 Ba (4 at 3.36 and 2 at 3.50 Å)", "Pt2": "4 B at 2.18 to 2.49 Å, 5 Pt at 2.70 to 3.04 Å and 4 Ba at 3.29 to 3.54 Å", "B1": "1 B at 1.69 Å, 5 Pt (2 at 2.18, 1 at 2.22 and 2 at 2.49 Å) and 2 Ba at 3.17 Å", "B2": "2 B at 1.69 and 1.77 Å (137° apart), 4 Pt (2 at 2.22 and 2 at 2.31 Å) and 3 Ba (1 at 3.26 and 2 at 3.33 Å)"}, "lowest_mixture_of_other_formulas": [{"formula": "BaPt2B", "space_group": "Ima2", "share_of_atoms": 0.463, "formation_energy_eV_per_atom": -0.746, "structure_is_by_analogy": true}, {"formula": "Ba2Pt9B6", "space_group": "R-3c", "share_of_atoms": 0.421, "formation_energy_eV_per_atom": -0.575, "structure_is_by_analogy": true}, {"formula": "BaB6", "space_group": "Pm-3m", "share_of_atoms": 0.116, "formation_energy_eV_per_atom": -0.503, "structure_is_from": "the Materials Project"}], "energy_above_that_mixture_meV_per_atom": 45}, "notes_on_the_results": {"notes": ["The relaxed crystal is itself among the listed phases, one from Alexandria.", "No lower state came from starting with parallel spins.", "Its electrons could fill whole bands, but these overlap the next by at least 1.08 eV."]}, "run_times": {"relaxation_and_ground_state": ["The learned potential PET-MAD, first guess at the structure, which DFT may not use (11 atoms): 16 s on 4 vCPUs (AMD EPYC).", "Our DFT code, r²SCAN single point, 2 runs (11 atoms): 11 s (48 k-points, spin-polarised) and 13 s (192 k-points, light settings) on 4 vCPUs (AMD EPYC).", "Our DFT code, r²SCAN single point, 3 runs (11 atoms): from 8 s (192 k-points, spin-polarised, light settings) to 14 s (525 k-points) on 16 vCPUs (AMD EPYC), summing to 33 s.", "Our DFT code, r²SCAN relaxation (11 atoms, 240 k-points, 6 steps): 13 s on 16 vCPUs (AMD EPYC).", "Our DFT code, r²SCAN single point with band energies (11 atoms, 288 k-points, bands at 339 k-points): 15 s on 16 vCPUs (AMD EPYC).", "Our DFT code, r²SCAN single point with density of states (11 atoms, 108 k-points, 864-point k-mesh for the density of states): 14 s on 16 vCPUs (AMD EPYC).", "Our DFT code, r²SCAN+SOC single point with density of states (11 atoms, 108 k-points, 864-point k-mesh for the density of states): 37 s on 16 vCPUs (AMD EPYC).", "Together these used 33 vCPU-minutes."]}}